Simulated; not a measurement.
{"formula": "NbW6Mo", "space_group": "P4/mmm", "property": "electron–phonon coupling and superconductivity", "method": {"name": "Harmonic phonons and their coupling to the electrons by linear response in PBEsol, with spin–orbit coupling, and then the isotropic Eliashberg equations, with an assumed μ* of 0.13, the conventional value (arXiv:cond-mat/9604124), which we take at the phonons' root mean square energy", "program": "dft", "known_error": "In our tests on 11 heavy superconductors it gave 0.4 to 3.4 times the measured transition temperatures, and typically 0.8 times."}, "notes": ["The mesh of phonons stands for a supercell 13 Å wide. The electrons' smearing of 0.4 eV, with which the phonons were calculated, can hide a weak charge-density wave. For the sums over the Fermi surface, the phonons and their coupling were interpolated onto a much denser mesh.", "A transition temperature of zero means that none was found down to 0.1 K.", "It's in PBEsol since we don't run r²SCAN's linear response with spin–orbit coupling."], "caution": "Some of these results are doubtful; see the notes after them.", "structure": {"cell": {"a": 4.495, "c": 6.371}, "sites": [["Nb", "1a", 0, 0, 0], ["W", "1b", 0, 0, 0.5], ["W", "1c", 0.5, 0.5, 0], ["W", "4i", 0, 0.5, 0.2525], ["Mo", "1d", 0.5, 0.5, 0.5]], "relaxed_in": "r²SCAN", "starting_structure": "a calculated one from the Open Quantum Materials Database"}, "values": {"electron_phonon_coupling_lambda": 0.23, "lambda_by_the_element_that_moves": {"Nb": 0.03, "W": 0.18, "Mo": 0.03}, "three_lowest_branches_share_of_lambda_percent": 14, "most_strongly_coupled_share_of_the_zone_that_gives_half_of_lambda_percent": 35, "superconducting_temperature_K": 0.0, "superconducting_temperature_at_other_mu_star_K": {"0.10": 0, "0.16": 0}, "superconducting_temperature_anisotropic_K": 0.0, "sommerfeld_coefficient_with_phonon_enhancement_mJ_per_K2_per_mol_of_formula_units": 9.3, "states_of_both_spins_at_fermi_level_per_eV_per_atom": 0.4, "plasma_energy_eV": 6.2, "root_mean_square_fermi_speed_1e6_m_per_s": 0.77, "coupling_weighted_logarithmic_mean_phonon_energy_meV": 20, "coupling_weighted_root_mean_square_phonon_energy_meV": 22, "lambda_times_mean_square_phonon_energy_meV2": 110, "phonon_energy_below_which_half_of_lambda_lies_meV": 21, "highest_phonon_energy_meV": 32}, "ground_state": {"method": "r²SCAN", "program": "dft", "energy_above_hull_meV_per_atom": 9, "magnetic_order": "none"}, "notes_on_the_results": {"notes": ["The values aren't for the structure given, but for the one to which it relaxes again in PBEsol without spin–orbit coupling, where its volume is 1.7% smaller.", "With an eighth of the points on the mesh for the Fermi surface, λ comes out within 1%. The full mesh's density of states is within 3% of the converged one. The phonons' own mesh wasn't refined. At q = (0.5, 0, 0), q = (0.5, 0, 0.5), q = (0.5, 0.5, 0) and q = (0.5, 0.5, 0.5) in the reciprocal axes of the cell that is given, where a distortion would double the primitive cell, the phonons are merely interpolated, so an instability there could be missed."]}, "run_times": {"this_property": ["PBEsol single point, 2 runs (8 atoms): 6 s (64 k-points) and 15 s (720 k-points) on 4 vCPUs (Intel Xeon).", "PBEsol relaxation (8 atoms, 294 k-points, 6 steps): 15 s on 4 vCPUs (Intel Xeon).", "PBEsol+SOC DFPT electron–phonon coupling with its ground state, Boltzmann resistivity and Eliashberg equations (8 atoms, 486 k-points, 18-point q-mesh, 9,216-point fine k- and q-mesh): 24 min on 60 vCPUs (Intel Xeon).", "Together these used 24 vCPU-hours."]}}